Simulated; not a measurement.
{"formula": "Mn2FeAl", "space_group": "Pmmm", "property": "magnetocrystalline anisotropy and orbital moments", "method": {"name": "r²SCAN with spin–orbit coupling, in the projected form, by second variation, summed by tetrahedra", "program": "dft", "known_error": "On 20 ferromagnetic metals in our tests, given their measured structures and orders, it had the measured easy direction for 16 and the anisotropy constant within a factor of two for 10, but another order can reverse its sign. r²SCAN has no unique form for spins that can tilt. On 60 random magnets with small cells, in the DFT code but with smearing, older PAW data and coarser k-meshes, the spin–orbit part in its multicollinear form, which we trust less, differed from the projected form's by a median of 21%, and had the other sign for 6. In the projected form, second variation came within 10% of self-consistent runs for 56 of the 58 of those that had both."}, "notes": ["These values belong to the calculated collinear order, which may well not be the real one, and another order would have others.", "The anisotropy is for 0 K, and includes the dipolar energy. We haven't tested the orbital moments against measurements.", "The remaining notes are on the crystal's structure and ground state.", "r²SCAN puts the magnetic metals Cr, Fe and Co too low in energy beside many of their compounds, so one that has been made can seem unstable, most of all where that element is among its competing phases.", "r²SCAN can give a metal moments that are too large, or that the real one lacks, and can choose the wrong order.", "r²SCAN's large moments on Mn made several metals' volumes over 5% too large in our tests."], "caution": "The crystal's structure or ground state is in some doubt; see the notes after the results.", "structure": {"cell": {"a": 3.786, "b": 3.852, "c": 3.643}, "sites": [["Mn", "1a", 0, 0, 0], ["Mn", "1f", 0.5, 0.5, 0], ["Fe", "1d", 0.5, 0, 0.5], ["Al", "1g", 0, 0.5, 0.5]], "relaxed_in": "r²SCAN", "starting_structure": "a calculated one from the Alexandria database"}, "values": {"anisotropy_constant_MJ_per_m3": 0.36, "anisotropy_energy_meV_per_magnetic_atom": 0.039, "easy_axis": "a", "hard_axis": "b", "direction_is_clear_of_the_k_point_error": true, "orbital_moments_μB": {"spins along a": {"Mn1": 0.009, "Mn2": 0.012, "Fe": 0.048}, "spins along c": {"Mn1": 0.009, "Mn2": 0.01, "Fe": 0.043}}}, "ground_state": {"method": "r²SCAN", "program": "dft", "energy_above_hull_meV_per_atom": 29, "magnetic_order": "antiferromagnetic", "kind_of_order_is_decided_in_this_method": false}, "notes_on_the_results": {"notes": ["In the calculated order, spins are parallel out to 2.63 Å, and opposed in half of the Fe–Mn2 pairs at 2.65 Å and in half of the Mn1–Mn2 pairs at 2.70 Å. An element's sites are numbered as they come in the structure. The real crystal's pattern can be another.", "Spin–orbit coupling is added to the collinear state by second variation. In r²SCAN the spin moments within atomic spheres are Mn1 ±3.33, Mn2 ±3.39, Fe ±2.63, Al ±0.07 μB. The magnetic atoms are taken to be those of Mn1, Mn2 and Fe.", "The easiest direction is a. Spins along c cost 0.0394 meV per magnetic atom more, and along b, the hardest, 0.0910. The barrier between the first two is K = 0.356 MJ/m³, to within about 0.012 from the k-points and how they are summed.", "In meV per magnetic atom, the energy along c less that along a is made of +0.047 from spin–orbit coupling in second variation with smearing, −0.002 from removing the smearing and −0.006 from the dipolar fields between the atoms (without a sample's shape). Half the change in each element's spin–orbit energy is Mn +0.002, Fe +0.048, Al −0.003. That splits what two elements cause together equally between them, and would add up to the first part if second order were exact.", "Orbital moments are means over a site's atoms, projected on orthogonalised (Löwdin) atomic orbitals, in second variation, and positive where parallel to the atom's spin.", "The dipolar part is summed over the spin density of the run without spin–orbit coupling. It leaves out each atom's field on itself, taking an atom to be all the points that lie nearest to it.", "In its projected form, r²SCAN sees the spin density only along the direction that is being tested, so a tilt of the spins away from that direction has no exchange field.", "The finest k-mesh has 3,920 points. The directions' energies are summed on it by tetrahedra, which have no smearing but converge more slowly with the k-mesh. The density, the spin and orbital moments and the elements' shares have a Gaussian smearing of 0.1 eV. The PAW data and the cutoff, of 561 eV, are the defaults of the DFT code.", "The remaining notes are on the crystal's structure and ground state.", "The crystal's relaxation moved far from the starting structure.", "The crystal's structure is within 0.1 Å of space group P4/mmm.", "In its magnetic order, a distortion shifts atoms by up to 0.07 Å, which is averaged out in the structure that is given."]}, "run_times": {"this_property": ["r²SCAN single point (8 atoms, 490 k-points, spin-polarised): 19 s on 4 vCPUs (Intel Xeon).", "NumPy and SciPy, dipolar sum over the spin density: 2 s on 4 vCPUs (Intel Xeon).", "r²SCAN single point with force-theorem magnetic anisotropy, continued from the converged state (8 atoms, 490 k-points, 3,920-point k-mesh for the non-self-consistent bands, spin-polarised): 5.3 min on 4 vCPUs (Intel Xeon).", "Together these used 22 vCPU-minutes."]}}